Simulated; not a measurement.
{"material": "amorphous SiO₂/largely crystalline HfO₂ with an oxide layer of 50% Nb and 50% Ti", "family": "dipole layers between amorphous silica and largely crystalline hafnia", "design": {"dopant": "Nb", "codopant": "Ti", "share": 50}, "added_cations_1e14_per_cm2": {"Nb": 3.63, "Ti": 3.63}, "method": "Learned potentials made this structure. NEP89 quenched the two films, and PET-MAD relaxed them, and then, with every mass set to 25 u, melted the middle of the stack at 5000 K, held it at 3200 K for 4.5 ps, cooled it to 1400 K in 9 ps and then to 100 K, and relaxed it. r²SCAN at 500 eV (PAW, Γ point, dipole correction) then relaxed it for up to 12 steps, towards 0.12 eV/Å. Atoms tagged 0 stayed where the potentials put them, and those tagged 2 moved as one body. The undoped stacks' and crystalline oxides' values were calculated beforehand in the DFT code, with the same PAW files. A threshold shift is the vacuum step of a blank, which is the same stack with a layer of HfO₂, less this stack's.", "check_against_measurements": "This method missed its check: for six elements, differences between mean shifts were 0.32 V off, where 0.25 was allowed and predicting no change gives 0.44. That supports a large change's direction, and not its size. The other quantities are unchecked. No measured shift was compared for Nb. Measured with Ti alone, in other stacks: about +0.25 V for 1 nm of its oxide (Maeng et al., Applied Physics Letters 96, 082905, 2010).", "limits": "There is no silicon channel, gate metal or fixed charge, and the layer was put at the interface by hand. The potentials have no explicit long-range electrostatics. PET-MAD's energies favour large dipoles more than r²SCAN's do, so it probably exaggerates differences between layers. The slab's free faces can set its gap. The melt's height is fixed by an assumed volume for each oxide, which the added thickness mostly repeats.", "note": "This is one small glass. Its step scatters from glass to glass by 0.6 to 1.2 V, depending on the layer, so only the mean of many is a prediction. A state's shares are as the DFT code divides it among the atoms, and another division would give other shares.", "zero_of_the_shifts": "The blank only adds HfO₂ to HfO₂, which should shift nothing, yet its vacuum step lies 0.26 ± 0.05 V from that of the stack with no layer, for an unknown cause. So the zero of these shifts is unsure by about that much, and those from the blank were mostly more negative than the measured ones. This layer's mean shift is negative from the blank and positive from the stack with no layer, so the calculation doesn't show which way it moves a threshold.", "threshold_shift_of_all_cells_V": {"mean": -0.101, "standard_error": 0.06, "cells": 127, "mean_from_the_stack_with_no_layer": 0.162}, "r2SCAN": {"vacuum_step_hafnia_less_silica_eV": -1.121, "slab_gap_eV": 3.349, "highest_filled_state_shares": {"O": 0.95, "Si": 0.0, "Hf": 0.04, "Ti": 0.0, "Nb": 0.0}, "lowest_empty_state_shares": {"O": 0.27, "Si": 0.0, "Hf": 0.02, "Ti": 0.24, "Nb": 0.46}, "threshold_shift_V": -0.575, "largest_force_left_eV_per_angstrom": 0.126, "dopants": {"Nb": {"effective_coordination_number": 4.9, "oxygen_bond_angstrom": 1.931, "share_of_its_oxygens_on_Si": 0.18, "share_of_its_oxygens_on_Hf": 0.41}, "Ti": {"effective_coordination_number": 4.44, "oxygen_bond_angstrom": 1.895, "share_of_its_oxygens_on_Si": 0.0, "share_of_its_oxygens_on_Hf": 0.76}}, "Si_O_Si_bridges": 47, "oxygens_on_one_Si": 2, "O_O_bonds": 0}, "structure_from_the_learned_potentials": {"cell_angstrom": [10.5, 10.5, 29.0], "elements": "O O O O O Si Si O O O O O O O Si O O Si O O O Si Si Si Si O O Si O O O Si O Si O O O O O O O Si O O O Si O Si O O Si Si O O Si O Si O O Si Si O O O Si O Si O O Si O Si O O O O Hf Hf O Hf Hf O O O O O O O O Hf O O Hf Hf O Hf O Hf Hf O O O Hf O Hf Hf O Hf O Hf O O O O Hf O Hf Hf O Hf O Hf O Hf O O O O O O O O O O O O O O O Hf Hf Hf O O O Ti O Nb Nb Ti O O O O O Ti Nb O O O O O O O Ti O O O Nb O", "tags": "00010000110000011110000101110100111110010010011010111110110100111001111021121221221111122221212221111121122211212212122211121112221211222121211211111111111111111111111111", "positions_angstrom": [[8.595, 2.858, 5.023], [7.49, 2.323, 7.334], [4.572, 2.184, 7.618], [5.588, 4.41, 11.149], [8.938, 7.068, 8.275], [7.246, 3.088, 5.925], [4.482, 1.883, 6.029], [7.182, 4.684, 6.207], [7.813, 3.212, 11.614], [4.876, 0.06, 9.199], [0.291, 10.341, 7.688], [3.583, 8.041, 5.572], [9.866, 8.601, 5.982], [5.073, 6.066, 6.136], [10.054, 2.414, 5.626], [1.655, 5.569, 12.448], [4.158, 6.4, 11.887], [4.855, 1.671, 9.112], [3.659, 2.148, 10.119], [5.875, 2.416, 5.345], [7.478, 7.368, 6.173], [3.532, 6.531, 6.176], [8.811, 2.454, 8.256], [4.298, 7.998, 11.629], [6.568, 6.095, 6.71], [8.929, 3.693, 9.231], [2.383, 10.065, 10.154], [3.712, 2.153, 11.75], [2.935, 6.519, 7.696], [3.507, 4.93, 9.686], [10.207, 0.818, 5.288], [3.209, 9.513, 6.159], [3.281, 3.726, 12.105], [9.995, 8.834, 11.499], [0.65, 9.774, 12.189], [2.784, 0.969, 12.323], [8.991, 1.136, 9.175], [2.65, 5.409, 5.362], [6.499, 6.269, 8.331], [6.229, 2.268, 9.74], [4.184, 0.282, 5.784], [2.167, 3.931, 5.903], [1.142, 5.729, 9.658], [8.343, 9.506, 7.8], [10.048, 2.59, 7.236], [7.701, 6.73, 9.318], [5.299, 2.032, 12.176], [9.527, 10.202, 8.698], [8.024, 5.635, 10.433], [0.786, 3.398, 5.2], [4.071, 4.943, 11.193], [2.198, 10.039, 11.773], [9.907, 9.325, 9.97], [4.152, 8.181, 10.011], [0.617, 5.818, 11.226], [2.064, 4.099, 7.537], [3.635, 9.516, 9.262], [3.088, 8.81, 12.349], [1.741, 9.798, 5.564], [8.723, 4.232, 10.724], [8.673, 8.107, 7.006], [3.147, 9.31, 7.762], [10.444, 7.274, 11.448], [5.677, 8.688, 12.152], [7.184, 8.081, 11.924], [3.262, 2.797, 5.498], [2.335, 5.307, 8.608], [7.23, 7.926, 10.29], [8.538, 8.971, 12.225], [6.268, 2.949, 11.221], [7.619, 6.384, 20.039], [0.245, 10.005, 6.098], [3.881, 2.774, 23.91], [7.242, 0.834, 18.264], [7.69, 2.738, 20.01], [1.439, 2.774, 23.97], [8.791, 1.008, 19.872], [2.588, 4.523, 23.545], [9.089, 8.023, 21.956], [0.911, 9.784, 18.523], [10.5, 6.272, 22.446], [9.129, 9.778, 23.906], [2.365, 6.214, 20.136], [8.348, 9.484, 16.513], [6.694, 6.823, 16.504], [5.0, 9.94, 20.338], [10.206, 9.769, 20.286], [9.129, 2.778, 23.909], [6.687, 2.775, 23.963], [2.587, 1.023, 23.544], [6.368, 1.026, 22.145], [8.208, 2.845, 16.858], [7.834, 4.525, 23.537], [3.512, 4.611, 19.717], [1.439, 9.772, 23.969], [0.002, 2.775, 22.44], [9.091, 1.031, 21.952], [0.897, 2.71, 18.686], [3.52, 1.029, 19.774], [4.921, 6.249, 20.252], [10.102, 4.562, 11.459], [10.016, 0.958, 18.295], [2.588, 8.022, 23.546], [7.21, 8.301, 18.526], [0.82, 6.245, 18.614], [5.25, 6.276, 22.436], [6.364, 4.526, 22.146], [7.835, 8.024, 23.538], [3.429, 3.388, 14.854], [6.358, 2.751, 18.395], [3.841, 1.026, 21.958], [9.856, 4.283, 18.38], [6.688, 6.276, 23.962], [3.881, 9.778, 23.916], [8.684, 8.137, 19.933], [3.839, 8.029, 21.959], [3.424, 7.976, 19.841], [7.838, 1.026, 23.536], [1.116, 1.024, 22.154], [0.003, 9.773, 22.439], [10.146, 6.235, 20.256], [8.577, 4.589, 19.91], [4.984, 2.833, 19.934], [5.25, 2.775, 22.437], [9.7, 1.028, 15.08], [4.901, 3.055, 16.902], [2.474, 2.798, 20.058], [1.114, 4.526, 22.159], [1.441, 6.273, 23.977], [3.884, 6.276, 23.913], [7.592, 9.876, 20.263], [6.689, 9.776, 23.964], [0.554, 2.85, 16.539], [1.937, 7.923, 18.378], [9.086, 4.531, 21.954], [3.837, 4.529, 21.956], [9.129, 6.274, 23.917], [1.241, 2.507, 13.9], [1.116, 8.019, 22.157], [8.048, 0.907, 16.214], [5.25, 9.776, 22.44], [6.119, 6.548, 18.494], [2.453, 9.779, 20.016], [6.366, 8.026, 22.147], [1.926, 4.516, 18.309], [0.951, 1.451, 15.314], [6.08, 0.885, 15.604], [4.174, 4.788, 15.936], [9.622, 4.297, 16.329], [4.434, 1.334, 16.251], [5.431, 5.392, 14.815], [9.918, 8.099, 18.34], [2.604, 5.653, 15.286], [6.991, 4.636, 18.454], [0.566, 9.447, 16.461], [9.671, 8.308, 16.416], [7.372, 6.39, 14.836], [10.229, 2.679, 20.344], [4.817, 8.263, 18.432], [0.193, 4.641, 14.726], [10.168, 6.111, 16.81], [4.728, 0.68, 18.063], [2.792, 0.855, 15.66], [2.036, 1.038, 18.308], [6.122, 9.757, 18.886], [4.398, 5.397, 17.848], [7.16, 6.811, 12.931], [8.176, 4.747, 15.139], [1.86, 4.363, 13.987], [8.886, 7.462, 14.9]]}, "structure_after_r2SCAN": {"cell_angstrom": [10.5, 10.5, 29.0], "elements": "O O O O O Si Si O O O O O O O Si O O Si O O O Si Si Si Si O O Si O O O Si O Si O O O O O O O Si O O O Si O Si O O Si Si O O Si O Si O O Si Si O O O Si O Si O O Si O Si O O O O Hf Hf O Hf Hf O O O O O O O O Hf O O Hf Hf O Hf O Hf Hf O O O Hf O Hf Hf O Hf O Hf O O O O Hf O Hf Hf O Hf O Hf O Hf O O O O O O O O O O O O O O O Hf Hf Hf O O O Ti O Nb Nb Ti O O O O O Ti Nb O O O O O O O Ti O O O Nb O", "tags": "00010000110000011110000101110100111110010010011010111110110100111001111021121221221111122221212221111121122211212212122211121112221211222121211211111111111111111111111111", "positions_angstrom": [[8.595, 2.858, 5.023], [7.49, 2.323, 7.334], [4.572, 2.184, 7.618], [5.639, 4.399, 11.035], [8.938, 7.068, 8.275], [7.246, 3.088, 5.925], [4.482, 1.883, 6.029], [7.182, 4.684, 6.207], [7.872, 3.242, 11.594], [4.909, 0.056, 9.174], [0.291, 10.341, 7.688], [3.583, 8.041, 5.572], [9.866, 8.601, 5.982], [5.073, 6.066, 6.136], [10.054, 2.414, 5.626], [1.852, 5.638, 12.199], [4.352, 6.432, 11.862], [4.897, 1.667, 9.105], [3.733, 2.163, 10.14], [5.875, 2.416, 5.345], [7.478, 7.368, 6.173], [3.532, 6.531, 6.176], [8.811, 2.454, 8.256], [4.369, 8.033, 11.59], [6.568, 6.095, 6.71], [8.912, 3.719, 9.209], [2.442, 10.098, 10.166], [3.804, 2.17, 11.768], [2.935, 6.519, 7.696], [3.482, 4.945, 9.704], [10.207, 0.818, 5.288], [3.209, 9.513, 6.159], [3.422, 3.759, 12.136], [10.064, 8.899, 11.466], [0.722, 9.807, 12.184], [2.881, 0.982, 12.344], [8.996, 1.138, 9.179], [2.65, 5.409, 5.362], [6.499, 6.269, 8.331], [6.292, 2.23, 9.721], [4.184, 0.282, 5.784], [2.167, 3.931, 5.903], [1.106, 5.802, 9.564], [8.343, 9.506, 7.8], [10.048, 2.59, 7.236], [7.706, 6.742, 9.306], [5.393, 2.051, 12.175], [9.527, 10.202, 8.698], [8.047, 5.683, 10.447], [0.786, 3.398, 5.2], [4.142, 4.978, 11.168], [2.277, 10.062, 11.784], [10.019, 9.321, 9.919], [4.167, 8.177, 9.978], [0.652, 5.886, 11.146], [2.064, 4.099, 7.537], [3.659, 9.525, 9.249], [3.15, 8.807, 12.337], [1.741, 9.798, 5.564], [8.764, 4.277, 10.706], [8.673, 8.107, 7.006], [3.147, 9.31, 7.762], [10.451, 7.318, 11.466], [5.719, 8.834, 12.042], [7.242, 8.286, 11.798], [3.262, 2.797, 5.498], [2.335, 5.307, 8.608], [7.263, 8.006, 10.196], [8.579, 9.195, 12.076], [6.338, 2.953, 11.182], [7.802, 7.144, 19.869], [0.245, 10.005, 6.098], [4.024, 3.524, 23.74], [7.485, 1.546, 18.092], [7.875, 3.445, 19.873], [1.582, 3.523, 23.801], [8.983, 1.736, 19.704], [2.732, 5.273, 23.375], [9.232, 8.772, 21.787], [1.123, 10.53, 18.388], [10.643, 7.022, 22.277], [9.273, 10.528, 23.737], [2.53, 6.954, 19.941], [8.49, 10.268, 16.214], [6.986, 7.459, 16.419], [5.157, 10.664, 20.187], [10.386, 10.465, 20.093], [9.272, 3.527, 23.739], [6.831, 3.525, 23.794], [2.731, 1.772, 23.374], [6.512, 1.775, 21.976], [8.425, 3.601, 16.775], [7.978, 5.274, 23.368], [3.703, 5.366, 19.563], [1.582, 10.521, 23.8], [0.145, 3.524, 22.271], [9.234, 1.781, 21.783], [1.11, 3.456, 18.576], [3.722, 1.781, 19.632], [5.081, 7.007, 20.097], [10.161, 4.616, 11.407], [10.232, 1.675, 18.147], [2.731, 8.771, 23.377], [7.42, 9.072, 18.324], [1.011, 6.969, 18.409], [5.393, 7.025, 22.267], [6.507, 5.275, 21.977], [7.978, 8.774, 23.369], [3.774, 3.776, 14.936], [6.484, 3.414, 18.346], [3.984, 1.775, 21.789], [10.06, 5.019, 18.244], [6.831, 7.025, 23.792], [4.024, 10.527, 23.746], [8.886, 8.869, 19.726], [3.983, 8.779, 21.79], [3.602, 8.718, 19.669], [7.981, 1.775, 23.366], [1.26, 1.774, 21.985], [0.147, 10.522, 22.27], [10.311, 7.023, 20.044], [8.728, 5.316, 19.736], [5.177, 3.555, 19.93], [5.394, 3.524, 22.268], [9.812, 1.849, 14.954], [4.918, 3.87, 17.069], [2.672, 3.561, 19.914], [1.258, 5.275, 21.989], [1.584, 7.022, 23.807], [4.027, 7.025, 23.743], [7.767, 10.607, 20.108], [6.832, 10.525, 23.795], [0.841, 3.465, 16.458], [2.115, 8.675, 18.18], [9.229, 5.28, 21.784], [3.98, 5.278, 21.787], [9.273, 7.024, 23.748], [1.586, 2.765, 13.921], [1.26, 8.769, 21.988], [8.144, 1.743, 16.055], [5.393, 10.525, 22.271], [6.319, 7.307, 18.355], [2.626, 10.513, 19.859], [6.509, 8.776, 21.978], [2.144, 5.248, 18.129], [1.066, 1.85, 15.426], [6.221, 1.835, 15.472], [4.349, 5.442, 15.908], [9.925, 4.902, 16.16], [4.508, 2.222, 16.046], [5.671, 5.976, 14.843], [10.088, 8.826, 18.032], [2.789, 6.034, 15.01], [7.079, 5.335, 18.393], [0.736, 10.396, 16.213], [9.816, 9.163, 16.157], [7.615, 6.959, 14.76], [10.398, 3.406, 20.189], [5.018, 9.03, 18.288], [0.408, 4.983, 14.46], [10.541, 6.666, 16.534], [4.994, 1.528, 17.998], [3.034, 1.352, 15.654], [2.241, 1.777, 18.175], [6.305, 10.51, 18.747], [4.54, 6.281, 17.681], [7.317, 7.073, 12.851], [8.482, 5.37, 14.976], [2.103, 4.589, 13.869], [9.094, 8.129, 14.755]]}, "run_times": ["melt and quench of 2 cells with the learned potential PET-MAD, 64 runs (170 atoms): 3,146 to 6,176 s each on 4 vCPUs (AMD EPYC, Intel Xeon).", "r²SCAN relaxation, 128 runs (170 atoms): 121 to 944 s each on 16 vCPUs (AMD EPYC, Intel Xeon).", "HSE06 single point, 4 runs (170 atoms): 525 to 1,645 s each on 16 vCPUs (AMD EPYC, Intel Xeon)."]}